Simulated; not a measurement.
{"formula": "In(OH)3", "space_group": "R-3", "property": "the band gap in LAK, TASK, mTASK or HLE17, semilocal stand-ins for a hybrid", "method": {"name": "a meta-GGA made for gaps, starting from the crystal as relaxed in r²SCAN", "program": "VASP 6.6.1", "settings": {"functional": "TASK"}, "run_in": "TASK", "in_general": "Each meta-GGA is self-consistent on the ground state's structure and magnetic order, without spin–orbit coupling. Against measured gaps, our mean signed errors for s–p semiconductors and for insulators over 4.5 eV were: TASK +0.1 and −0.5 eV, mTASK +0.4 and +0.5, LAK −0.2 and −2.4, HLE17 −0.3 and −1.7, and r²SCAN −0.6 and −2.5. All were low for oxides with empty d shells, and TASK averaged −0.7 in oxides and fluorides. VASP gives the levels, and our own scripts find the band edges. Any check in GPAW calls Libxc through a wrapper of our own for LAK and HLE17, and makes some of its PAW files afresh.", "caveats": ["The real crystal is cubic, with each H in one of two places at random. This is an ordered model of it."]}, "values": {"band_gap_in_TASK_in_eV": 4.93, "excess_of_the_least_direct_gap_over_the_band_gap_in_TASK_in_eV": 0.1}, "structure": {"cell": {"a": 11.324, "c": 6.859}, "sites": [["In", "3a", 0, 0, 0], ["In", "9e", 0.5, 0, 0], ["O", "18f", 0.0074, 0.1629, 0.1759], ["O", "18f", 0.0528, 0.2732, 0.6037], ["H", "18f", 0.0235, 0.5992, 0.6505], ["H", "18f", 0.0734, 0.8807, 0.7382]], "relaxed_in": "r²SCAN", "starting_structure": "a calculated one from the Materials Project"}, "notes_on_the_results": {"notes": ["Band gap in TASK, by VASP, on the structure that r²SCAN gave: 4.93 eV, indirect, from the zone-boundary point k = (0, 1, 0.5) to Γ. The least direct gap is 5.03 eV, at Γ. Here k is in the reciprocal axes of the conventional cell.", "Band gap in r²SCAN itself, by our DFT code in the ground state: 3.57 eV, indirect, from the zone-boundary point k = (0, 1, 0.5) to Γ."]}, "run_times": {"this_calculation": ["VASP, TASK ground state and band-edge search (28 atoms, 32 k-points): 8.9 min on 16 vCPUs (AMD EPYC)."]}}